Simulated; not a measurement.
{"formula": "BaMgP2O7", "space_group": "P2_1/c", "property": "phonon spectrum", "method": {"name": "harmonic phonons by finite displacements in r²SCAN", "program": "The DFT code for the forces and phonopy 4.13 for the interpolation, with our own scripts for the force constants and sums", "known_error": "In our tests of r²SCAN on insulators without moments, the highest optical frequency at Γ, without any longitudinal shift, was typically 1.3% from the measured one (91 crystals) and the entropy at 298 K 1.2% (62), with nine in ten within about 6 and 4%, but one soft polar mode was 30% too low."}, "notes": ["The force constants are from frozen waves at 8 distinct wavevectors, on a superlattice that is at least 10 Å across.", "The LO–TO splitting is from Born charges and ε∞ found by perturbation theory with r²SCAN.", "The optical frequencies at Γ are without the shift of the longitudinal modes.", "The sums over the modes are given whether or not the crystal survives to each temperature, and leave out anharmonicity and thermal expansion.", "An instability between the calculated wavevectors could be missed, as could a weak one to a uniform strain.", "The Debye temperature is that of a Debye spectrum with the same mean frequency, and can lie far from the usual one, which rests on the sound waves.", "The dispersion's lines are in the reciprocal axes of the conventional cell, and run from Γ up to the wave that doubles the primitive cell. A point with * is interpolated, which is least sure for the lowest branches, and can make a real mode imaginary. At ζ = 0 the longitudinal modes have their shift for that direction. Only the lowest and the highest modes are listed, and … stands for the rest.", "Wavevectors q are in the reciprocal axes of the conventional cell.", "The remaining notes are on the crystal's structure and ground state.", "The gap in r²SCAN is typically 20 to 30% too narrow, by our tests."], "structure": {"cell": {"a": 5.494, "b": 8.567, "c": 13.722, "beta": 112.14}, "sites": [["Ba", "4e", 0.0569, 0.3737, 0.2967], ["Mg", "4e", 0.3339, 0.1643, 0.1243], ["P", "4e", 0.3047, 0.6848, 0.5182], ["P", "4e", 0.3978, 0.5615, 0.1683], ["O", "4e", 0.0664, 0.655, 0.4189], ["O", "4e", 0.2543, 0.6423, 0.0554], ["O", "4e", 0.2934, 0.6353, 0.2471], ["O", "4e", 0.3094, 0.0978, 0.2917], ["O", "4e", 0.3266, 0.5774, 0.6095], ["O", "4e", 0.3244, 0.1084, 0.6531], ["O", "4e", 0.4385, 0.1888, 0.9997]], "relaxed_in": "r²SCAN", "starting_structure": "a measured one from the Crystallography Open Database"}, "values": {"has_imaginary_modes": false, "highest_frequency_cm-1": 1226, "optical_frequencies_at_gamma_cm-1": [53, 56, 71, 72, 77, 89, 90, 92, 93, 96, 99, 104, 108, 111, 112, 114, 121, 128, 134, 137, 137, 141, 147, 150, 151, 157, 162, 167, 171, 172, 180, 184, 185, 192, 196, 207, 208, 211, 219, 220, 235, 250, 251, 268, 271, 279, 290, 296, 311, 319, 322, 323, 328, 334, 334, 342, 342, 342, 351, 353, 363, 364, 364, 371, 373, 382, 393, 396, 402, 421, 422, 429, 434, 492, 492, 501, 505, 512, 515, 517, 517, 532, 543, 543, 547, 555, 561, 562, 563, 568, 569, 572, 580, 623, 629, 638, 638, 735, 737, 753, 754, 927, 929, 945, 954, 998, 998, 999, 999, 1037, 1039, 1048, 1053, 1063, 1065, 1066, 1069, 1102, 1105, 1119, 1121, 1133, 1134, 1153, 1172, 1176, 1204, 1205, 1209], "highest_longitudinal_frequency_at_gamma_cm-1": 1226, "frequencies_at_zone_boundary_cm-1": {"q = (0, 0, 1/2)": [36, 36, 40, 40, 56, 56, 68, 68, 91, 91, 94, 94, 97, 97, 111, 111, 113, 113, 122, 122, 132, 132, 135, 135, 145, 145, 158, 158, 160, 160, 166, 166, 174, 174, 181, 181, 193, 193, 206, 206, 216, 216, 232, 232, 250, 250, 271, 271, 285, 285, 303, 303, 319, 319, 334, 334, 339, 339, 342, 342, 348, 348, 358, 358, 368, 368, 373, 373, 393, 393, 398, 398, 422, 422, 431, 431, 492, 492, 503, 503, 515, 515, 517, 517, 540, 540, 554, 554, 559, 559, 566, 566, 569, 569, 579, 579, 626, 626, 639, 639, 738, 738, 754, 754, 934, 934, 962, 962, 998, 998, 999, 999, 1042, 1042, 1050, 1050, 1065, 1065, 1068, 1068, 1103, 1103, 1120, 1120, 1134, 1134, 1174, 1174, 1205, 1205, 1207, 1207], "q = (0, 1/2, 0)": [49, 49, 66, 66, 68, 68, 77, 77, 87, 87, 98, 98, 105, 105, 109, 109, 115, 115, 122, 122, 131, 131, 132, 132, 141, 141, 153, 153, 157, 157, 175, 175, 179, 179, 186, 186, 193, 193, 212, 212, 218, 218, 228, 228, 247, 247, 253, 253, 286, 286, 298, 298, 315, 315, 316, 316, 331, 331, 333, 333, 344, 344, 353, 353, 373, 373, 395, 395, 400, 400, 406, 406, 422, 422, 432, 432, 497, 497, 501, 501, 516, 516, 520, 520, 532, 532, 561, 561, 563, 563, 566, 566, 569, 569, 580, 580, 625, 625, 631, 631, 744, 744, 752, 752, 922, 922, 970, 970, 996, 996, 999, 999, 1043, 1043, 1051, 1051, 1064, 1064, 1069, 1069, 1104, 1104, 1123, 1123, 1135, 1135, 1149, 1149, 1210, 1210, 1218, 1218], "q = (0, 1/2, 1/2)": [53, 53, 63, 63, 69, 69, 75, 75, 93, 93, 96, 96, 106, 106, 107, 107, 111, 111, 124, 124, 131, 131, 135, 135, 151, 151, 151, 151, 158, 158, 158, 158, 182, 182, 186, 186, 195, 195, 208, 208, 217, 217, 233, 233, 246, 246, 252, 252, 288, 288, 298, 298, 314, 314, 315, 315, 329, 329, 336, 336, 345, 345, 355, 355, 378, 378, 393, 393, 400, 400, 401, 401, 423, 423, 432, 432, 499, 499, 500, 500, 514, 514, 521, 521, 536, 536, 561, 561, 564, 564, 565, 565, 568, 568, 574, 574, 624, 624, 633, 633, 745, 745, 752, 752, 924, 924, 967, 967, 996, 996, 999, 999, 1044, 1044, 1051, 1051, 1066, 1066, 1068, 1068, 1105, 1105, 1122, 1122, 1135, 1135, 1149, 1149, 1212, 1212, 1216, 1216], "q = (1/2, 0, 0)": [54, 66, 69, 70, 76, 76, 83, 85, 85, 87, 95, 102, 105, 106, 112, 113, 117, 119, 122, 123, 128, 128, 130, 134, 138, 147, 152, 155, 166, 170, 170, 178, 182, 187, 188, 188, 196, 198, 205, 208, 219, 224, 225, 228, 238, 248, 249, 258, 280, 293, 300, 304, 316, 317, 326, 329, 331, 334, 338, 345, 352, 353, 354, 356, 363, 371, 372, 380, 383, 383, 391, 391, 421, 429, 433, 438, 495, 496, 498, 502, 514, 517, 520, 526, 536, 540, 543, 551, 553, 553, 555, 566, 567, 576, 580, 589, 624, 626, 630, 633, 743, 746, 746, 748, 924, 925, 927, 933, 996, 997, 998, 999, 1042, 1046, 1047, 1048, 1073, 1076, 1089, 1097, 1109, 1122, 1124, 1134, 1150, 1153, 1156, 1164, 1182, 1185, 1208, 1226], "q = (1/2, 0, 1/2)": [64, 64, 69, 69, 72, 72, 84, 84, 93, 93, 98, 98, 101, 101, 111, 111, 116, 116, 122, 122, 131, 131, 136, 136, 138, 138, 156, 156, 172, 172, 174, 174, 180, 180, 188, 188, 192, 192, 210, 210, 221, 221, 224, 224, 241, 241, 258, 258, 292, 292, 302, 302, 313, 313, 325, 325, 336, 336, 339, 339, 353, 353, 361, 361, 362, 362, 376, 376, 382, 382, 389, 389, 426, 426, 436, 436, 495, 495, 500, 500, 512, 512, 527, 527, 536, 536, 549, 549, 553, 553, 562, 562, 571, 571, 583, 583, 626, 626, 632, 632, 744, 744, 747, 747, 924, 924, 930, 930, 997, 997, 998, 998, 1044, 1044, 1048, 1048, 1073, 1073, 1093, 1093, 1118, 1118, 1127, 1127, 1151, 1151, 1161, 1161, 1183, 1183, 1218, 1218], "q = (1/2, 1/2, 0)": [65, 65, 68, 68, 79, 79, 81, 81, 87, 87, 97, 97, 108, 108, 120, 120, 122, 122, 130, 130, 141, 141, 144, 144, 147, 147, 150, 150, 167, 167, 176, 176, 180, 180, 184, 184, 196, 196, 211, 211, 212, 212, 228, 228, 235, 235, 246, 246, 286, 286, 294, 294, 311, 311, 320, 320, 327, 327, 335, 335, 350, 350, 363, 363, 373, 373, 378, 378, 399, 399, 404, 404, 422, 422, 433, 433, 497, 497, 500, 500, 517, 517, 524, 524, 536, 536, 544, 544, 559, 559, 565, 565, 577, 577, 580, 580, 623, 623, 624, 624, 739, 739, 753, 753, 926, 926, 929, 929, 995, 995, 998, 998, 1046, 1046, 1048, 1048, 1083, 1083, 1086, 1086, 1113, 1113, 1127, 1127, 1149, 1149, 1155, 1155, 1200, 1200, 1209, 1209], "q = (1/2, 1/2, 1/2)": [65, 65, 68, 68, 76, 76, 81, 81, 90, 90, 93, 93, 112, 112, 118, 118, 127, 127, 128, 128, 139, 139, 145, 145, 151, 151, 153, 153, 166, 166, 169, 169, 178, 178, 183, 183, 197, 197, 211, 211, 215, 215, 229, 229, 234, 234, 247, 247, 289, 289, 292, 292, 311, 311, 318, 318, 331, 331, 331, 331, 354, 354, 360, 360, 373, 373, 378, 378, 400, 400, 402, 402, 422, 422, 434, 434, 498, 498, 499, 499, 520, 520, 521, 521, 537, 537, 543, 543, 563, 563, 565, 565, 577, 577, 578, 578, 623, 623, 624, 624, 739, 739, 753, 753, 927, 927, 928, 928, 996, 996, 997, 997, 1047, 1047, 1048, 1048, 1081, 1081, 1087, 1087, 1117, 1117, 1123, 1123, 1149, 1149, 1155, 1155, 1203, 1203, 1206, 1206]}, "dispersion_cm-1": {"(ζ, 0, 0)": {"ζ = 0": [0, 0, 0, 53, 56, 71, 72, 77, 90, 92, 92, 93, 96, 99, 105, 108, 112, "…", 1176, 1192, 1204, 1205, 1226], "ζ = 1/4*": [38, 58, 60, 62, 66, 67, 79, 81, 86, 87, 93, 99, 102, 103, 110, "…", 1174, 1181, 1186, 1209, 1226], "ζ = 1/2": [54, 66, 69, 70, 76, 76, 83, 85, 85, 87, 95, 102, 105, 106, 112, "…", 1164, 1182, 1185, 1208, 1226]}, "(0, ζ, 0)": {"ζ = 0": [0, 0, 0, 53, 56, 72, 72, 77, 89, 91, 92, 93, 96, 101, 104, 108, 111, 114, "…", 1172, 1201, 1205, 1209, 1224], "ζ = 1/4*": [30, 36, 52, 60, 60, 68, 75, 82, 87, 89, 90, 97, 100, 101, 103, "…", 1160, 1207, 1208, 1213, 1222], "ζ = 1/2": [49, 49, 66, 66, 68, 68, 77, 77, 87, 87, 98, 98, 105, 105, 109, 109, 115, 115, 122, 122, 131, 131, 132, 132, 141, 141, 153, 153, 157, 157, "…", 1123, 1123, 1135, 1135, 1149, 1149, 1210, 1210, 1218, 1218]}, "(0, 0, ζ)": {"ζ = 0": [0, 0, 0, 53, 56, 71, 72, 77, 90, 92, 93, 96, 99, 101, 104, 108, 112, "…", 1176, 1204, 1205, 1205, 1210], "ζ = 1/4*": [20, 21, 26, 52, 55, 66, 66, 76, 88, 93, 95, 95, 98, 99, 108, "…", 1175, 1205, 1205, 1206, 1209], "ζ = 1/2": [36, 36, 40, 40, 56, 56, 68, 68, 91, 91, 94, 94, 97, 97, 111, 111, 113, 113, 122, 122, 132, 132, 135, 135, 145, 145, 158, 158, 160, 160, "…", 1120, 1120, 1134, 1134, 1174, 1174, 1205, 1205, 1207, 1207]}}, "density_of_states": {"bin_width_cm-1": 100, "percent_of_modes": [9, 20, 10, 15, 6, 13, 3, 3, 0, 6, 6, 7, 2]}, "mean_frequency_cm-1": 481, "mean_frequency_by_element_cm-1": {"Ba": 99, "Mg": 317, "P": 645, "O": 512}, "debye_temperature_of_the_mean_frequency_K": 922, "widest_gap_cm-1": 168, "branch_groups": [{"branches": 48, "range_cm-1": [0, 272], "kinetic_energy_percent": {"O": 56, "Ba": 25, "P": 14}}, {"branches": 24, "range_cm-1": [279, 408], "kinetic_energy_percent": {"O": 58, "Mg": 36}}, {"branches": 4, "range_cm-1": [420, 438], "kinetic_energy_percent": {"O": 93}}, {"branches": 4, "range_cm-1": [491, 505], "kinetic_energy_percent": {"O": 88, "P": 10}}, {"branches": 16, "range_cm-1": [512, 590], "kinetic_energy_percent": {"O": 72, "P": 25}}, {"branches": 4, "range_cm-1": [621, 639], "kinetic_energy_percent": {"O": 73, "P": 24}}, {"branches": 4, "range_cm-1": [735, 754], "kinetic_energy_percent": {"O": 54, "P": 45}}, {"branches": 4, "range_cm-1": [922, 983], "kinetic_energy_percent": {"O": 76, "P": 23}}, {"branches": 4, "range_cm-1": [995, 1000], "kinetic_energy_percent": {"O": 95}}, {"branches": 4, "range_cm-1": [1037, 1054], "kinetic_energy_percent": {"O": 74, "P": 26}}, {"branches": 16, "range_cm-1": [1063, 1226], "kinetic_energy_percent": {"O": 59, "P": 41}}], "zero_point_energy_meV_per_atom": 89.4, "vibrational_free_energy_meV_per_atom": {"50 K": 89, "100 K": 88, "200 K": 79, "298 K": 63, "600 K": -15, "1000 K": -170}, "vibrational_entropy_J_per_K_mol_atoms": {"50 K": 1.5, "100 K": 5.0, "200 K": 11.9, "298 K": 17.8, "600 K": 31.3, "1000 K": 42.9}, "isochoric_heat_capacity_J_per_K_mol_atoms": {"50 K": 3.1, "100 K": 7.3, "200 K": 13.0, "298 K": 16.5, "600 K": 21.6, "1000 K": 23.5}, "isochoric_specific_heat_at_298_K_J_per_g_K": 0.541, "mean_on_site_force_constant_N_per_m": {"Ba": 100, "Mg": 162, "P": 1038, "O": 358}, "rms_displacement_along_one_axis_at_298_K_Å": {"Ba": 0.093, "Mg": 0.086, "P": 0.075, "O": 0.104}, "rms_displacement_along_one_axis_at_0_K_Å": {"Ba": 0.038, "Mg": 0.052, "P": 0.041, "O": 0.061}, "rms_displacement_by_axis_at_298_K_Å": {"Ba": {"a": 0.085, "b": 0.082, "c": 0.107}, "Mg": {"a": 0.086, "b": 0.077, "c": 0.095}, "P": {"a": 0.078, "b": 0.069, "c": 0.081}, "O": {"a": 0.109, "b": 0.097, "c": 0.108}}}, "ground_state": {"method": "r²SCAN", "program": "dft", "energy_above_hull_meV_per_atom": 0, "magnetic_order": "none"}, "notes_on_the_results": {"notes": ["The zone's boundary is listed only where a wave doubles the cell. The softest mode there has 50% of its kinetic energy on Ba, 30% on O and 15% on P."]}, "run_times": {"this_property": ["r²SCAN single point, 299 runs: from 15 s (44 atoms, 32 k-points) to 68 s (88 atoms, 16 k-points) on 16 vCPUs (AMD EPYC), summing to 2.9 h.", "r²SCAN DFPT permittivity and Born charges with their ground state (44 atoms, 20 k-points, further k-points of its own for the field's response): 42 s on 16 vCPUs (AMD EPYC).", "phonopy, phonon spectrum and thermal properties from given force constants (44 atoms): 12 s on 4 vCPUs (AMD EPYC).", "phonopy, phonon density of states from given force constants (44 atoms): 5 s on 4 vCPUs (AMD EPYC).", "phonopy, phonon dispersion from given force constants (44 atoms): 2 s on 4 vCPUs (AMD EPYC).", "Together these used 46 vCPU-hours."]}}